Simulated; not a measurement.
{"step": "cyclo[C(CHCH)CHCHCHCHCH]* → cyclo[C(CHCH)CCHCHCHCH]* + H*", "face": "Mo(321)", "about": "Part of a network of reactions for the thermal atomic layer deposition of Mo on itself. The slab was cut from the crystal at rev-vdW-DF2's lattice (a = 3.149 Å), and is 8.2 Å thick, with its lowest 45% of atoms held. It has narrow (110) terraces, between close-packed steps. In rev-vdW-DF2's tests of this slab with Cl, CO and an adatom, a finer k-mesh than the energies' moved an energy of adsorption by up to 0.02 eV (0.9%), a wider cell (where the site was the same) by 0.010 eV (0.5%), and more held layers by 0.007 eV (0.4%), where the percentages are of those energies' mean size.", "method": "Plane-wave PAW DFT in our DFT code. rev-vdW-DF2 made the structures and vibrations, from starts that learned potentials proposed, and r²SCAN+rVV10, optB88-vdW and RPBE are single points on those structures. optB88-vdW is close kin to rev-vdW-DF2, so their agreement shows little, and RPBE has no dispersion, so it binds large fragments too weakly. A star marks what is adsorbed. Each fragment is alone in its cell on a clean face, where a film that grows is crowded and rough. Energies are electronic, with no zero-point energy unless they say so. The slab is Mo66, with its lowest 30 atoms held, in a cell of 1.11 nm² by 25 Å, with a dipole correction. Its k-mesh is 2×2 shifted for structures and 3×3 for energies, which are extrapolated from a Gaussian smearing of 0.2 eV. Each energy had a search for lower electronic states. rev-vdW-DF2's also tested for a magnet, and the other methods have spin only where it found one. Wavenumbers are with the slab held still, so by the reduced mass the stretch of a bond to one of its atoms is too low, by up to about half where that atom is much the lighter. Reactants and products are each at their lowest found, and apart, from runs that aren't among those timed here. Atoms count as bonded within 1.22 times the sum of their covalent radii plus 0.1 Å, and hollows of different stacking aren't told apart.", "search": "The learned potential PET-MAD began 18 scans and 40 guesses with the bonds half made, and refined the lowest, which it also tried at 24 other places. Another learned potential climbed from 32 copies of the lowest tops. DFT tried 3 of the lowest paths, and a lower one may exist. Moves between sites and conformers are taken to be faster than the step. One calculator jumped between all these structures, which is the likely cause of any warning on its trajectory's energy.", "known_errors": ["Against 15 barriers of small molecules on Ru, Rh, Ir and NiAl, derived from measurements (three are those of functionals that match molecular beams, one of them RPBE), the mean absolute error was 0.41 eV (46% of the mean size) in rev-vdW-DF2, 0.50 (55%) in r²SCAN+rVV10, 0.35 (39%) in optB88-vdW and 0.16 (18%) in RPBE. On average rev-vdW-DF2 put the 7 from the gas 0.56 eV (77%) too low, the 5 splittings on the surface 0.29 eV (31%) too low and the 3 recombinations 0.28 eV (22%) too high. In rev-vdW-DF2, 29 differences between them of over 0.2 eV (0.87 on average) were 58% off, and 86% had the right sign. So rev-vdW-DF2 missed our pass mark (0.2 eV and 25%, with differences under 50% off and 85% right in sign). RPBE met it. Trends between faces are barely tested. No measured case had a halogen, a precursor or a large ligand, or was on Mo or a silicide.", "A random 162 steps were searched again on PET-MAD alone, about three times as hard and from another seed. In rev-vdW-DF2 its top was over 0.1 eV lower (about 14% of a typical barrier) in 24, and that much higher in 11. Only 10 of the lower ones were converged saddles that lead to the products, and those were at most 0.5 eV lower.", "As a test of the program alone, VASP made r²SCAN+rVV10 single points on the same structures for 1099 steps of smaller fragments without spin. Its barriers differed from our DFT code's by a mean 0.004 eV (0.6% of their mean size), and by at most 0.03."], "outcome": "The top is a saddle that was converged on DFT's forces, with a negative curvature along its mode. DFT relaxations from its two sides gave the structures before and after it. Those could stop at 0.05 eV/Å, so either may be a shelf and no true minimum.", "top_above_the_reactants_eV": {"rev-vdW-DF2": 0.78, "r²SCAN+rVV10": 0.84, "optB88-vdW": 0.94, "RPBE": 1.14, "range": "0.36 eV, 39% of their mean size (0.16 eV without RPBE)"}, "reaction_energy_eV": {"rev-vdW-DF2": -0.2, "r²SCAN+rVV10": -0.21, "optB88-vdW": -0.09, "RPBE": 0.13, "range": "0.34 eV, 216% of their mean size (0.12 eV without RPBE)", "signs": "differ, but only by RPBE's"}, "rates": {"about": "By transition-state theory, at kT/h over the highest in free energy of the top and the two sides, with no tunnelling, diffusion or count of equivalent paths. Where two fragments meet, a constant is per site, and is to be multiplied by both coverages. The adsorbate's atoms vibrate harmonically on a rigid slab, with imaginary modes and those under 50 cm⁻¹ raised to that, which understates the entropy of what is loosely bound.", "°C": [200, 300, 400], "forward": {"rev-vdW-DF2_zero_point_change_to_the_top_eV": -0.19, "rev-vdW-DF2_prefactor_over_the_top_at_300_°C_per_s": "4.4e+12", "log10_rate_constant_per_s": {"rev-vdW-DF2": [6.3, 7.4, 8.2], "r²SCAN+rVV10": [5.6, 6.9, 7.8], "optB88-vdW": [4.6, 6.0, 7.0], "RPBE": [2.5, 4.3, 5.6], "range": [3.8, 3.1, 2.6], "range_without_RPBE": [1.7, 1.4, 1.2]}}, "backward": {"rev-vdW-DF2_zero_point_change_to_the_top_eV": -0.02, "rev-vdW-DF2_prefactor_over_the_top_at_300_°C_per_s": "5.1e+12", "log10_rate_constant_per_s": {"rev-vdW-DF2": [2.5, 4.3, 5.6], "r²SCAN+rVV10": [1.8, 3.7, 5.1], "optB88-vdW": [1.9, 3.8, 5.2], "RPBE": [2.1, 4.0, 5.3], "range": [0.7, 0.6, 0.5], "range_without_RPBE": [0.7, 0.6, 0.5]}}}, "in_rev-vdW-DF2": {"apart": {"cyclo[C(CHCH)CHCHCHCHCH]*": "C to 3 Mo; C to 2 Mo (×3); C to 1 Mo (×4)", "cyclo[C(CHCH)CCHCHCHCH]*": "C to 3 Mo (×2); H to 1 Mo (×2); C to 1 Mo (×4); C to 2 Mo (×2)", "H*": "H to 2 Mo"}, "along_the_path": {"before": {"eV_against_the_top_on_the_structures_mesh": -0.66, "parting_C14–H15_Å": 1.1, "bonded": "C to 3 Mo (×2); H to 1 Mo; C to 1 Mo (×4); C to 2 Mo (×2)"}, "top": {"eV_against_the_top_on_the_structures_mesh": 0.0, "parting_C14–H15_Å": 1.62, "bonded": "C to 3 Mo (×3); H to 1 Mo; C to 1 Mo (×3); C to 2 Mo (×2); H to 2 Mo"}, "after": {"eV_against_the_top_on_the_structures_mesh": -0.85, "parting_C14–H15_Å": 3.3, "bonded": "C to 3 Mo (×3); H to 1 Mo; C to 1 Mo (×3); C to 2 Mo (×2); H to 2 Mo"}}, "at_the_top": {"bonds_to_the_slab_Å": {"C1–Mo(s)": [2.18, 2.23, 2.26], "H2–Mo(s)": [1.98], "C3–Mo(s)": [2.51, 2.59, 2.66], "C5–Mo(s)": [2.15], "C6–Mo(s)": [2.49, 2.68], "C8–Mo(s)": [2.31], "C10–Mo(s)": [2.58, 2.62], "C12–Mo(s)": [2.15], "C14–Mo(s)": [2.29, 2.31, 2.4], "H15–Mo(s)": [1.97, 2.05]}, "own_bonds_Å": {"C1–H2": 1.16, "C1–C3": 1.48, "C3–C5": 1.47, "C5–C6": 1.45, "C6–C8": 1.46, "C8–C10": 1.44, "C10–C12": 1.45, "C5–C14": 1.46, "C12–C14": 1.48}, "bader_charge_e": -2.3, "bader_charges_e": {"C1": -0.66, "C3": -0.22, "C5": -0.13, "C6": -0.19, "C8": -0.19, "C10": -0.16, "C12": -0.2, "C14": -0.44}, "work_function_eV": {"clean": 4.45, "with_it": 4.03}, "d_band_centre_of_the_bonded_atoms_when_clean_eV": -0.19, "largest_move_of_a_slab_atom_Å": 0.15, "wavenumbers_cm-1": "912i 144 186 221 229 248 277 361 393 442 458 485 543 559 571 638 650 665 687 745 785 818 849 857 898 917 975 1046 1069 1090 1096 1131 1221 1252 1276 1302 1331 1355 1369 2344 2777 2939 3025 3032 3048", "structure_Å": "C1 0.00 0.00 0.80; H2 -0.84 0.47 1.45; C3 1.09 0.99 0.90; H4 0.79 1.95 1.39; C5 2.47 0.61 1.21; C6 3.43 1.59 1.68; H7 3.03 2.51 2.14; C8 4.79 1.20 2.04; H9 5.31 1.77 2.81; C10 5.18 -0.17 1.83; H11 6.04 -0.56 2.40; C12 4.25 -1.15 1.29; H13 4.27 -2.19 1.64; C14 3.04 -0.61 0.64; H15 2.03 -1.87 0.53; Mo(s) 0.08 0.62 -1.37; Mo(s) 0.04 -2.05 0.06; Mo(s) -2.10 -0.16 0.05; Mo(s) 1.01 3.10 -0.72; Mo(s) 3.06 1.24 -0.76; Mo(s) 3.95 3.62 0.02; Mo(s) 5.93 1.63 0.08; Mo(s) 5.05 -0.75 -0.67; Mo(s) 2.15 -1.30 -1.35"}}, "run_times": ["a search for a fragment's poses with the learned potential PET-MAD (81 atoms): 523 s on 16 vCPUs (Intel Xeon).", "a search for a step's saddles with the learned potential PET-MAD (81 atoms): 755 s on 16 vCPUs (Intel Xeon).", "rev-vdW-DF2 search for a saddle and its ends in our DFT code, with the learned potential PET-MAD choosing the steps, 2 runs (81 atoms): 351 to 1,125 s each on 16 vCPUs (AMD EPYC, Intel Xeon).", "rev-vdW-DF2 relaxation of a slab in our DFT code (66 atoms): 29 s on 16 vCPUs (AMD EPYC).", "rev-vdW-DF2 single point on a slab in our DFT code, with a search for lower electronic states, 3 runs (66 to 81 atoms): 16 to 432 s each on 16 vCPUs (AMD EPYC, Intel Xeon).", "r²SCAN+rVV10 single point on a slab in our DFT code, with a search for lower electronic states, 2 runs (66 to 81 atoms): 117 to 318 s each on 16 vCPUs (AMD EPYC).", "optB88-vdW single point on a slab in our DFT code, with a search for lower electronic states, 2 runs (66 to 81 atoms): 36 to 51 s each on 16 vCPUs (AMD EPYC).", "RPBE single point on a slab in our DFT code, with a search for lower electronic states, 2 runs (66 to 81 atoms): 34 to 45 s each on 16 vCPUs (AMD EPYC).", "searches for saddles and their ends with a learned potential, and not DFT (81 atoms): 25 s on one shared H100.", "rev-vdW-DF2 force constants of an adsorbate by finite differences in our DFT code, 3 runs (81 atoms): 529 to 2,209 s each on 16 vCPUs (AMD EPYC, Intel Xeon)."]}